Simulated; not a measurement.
{"formula": "CuPd2O5", "space_group": "C2/c", "property": "band gap and magnetic moments under pressure", "method": {"name": "r²SCAN, from cells of slightly less and more volume with the shape and atoms relaxed, at 0 K", "program": "dft", "known_error": "In our tests of r²SCAN on nine mostly stiff crystals without moments, the gap's dE/d ln V was on average 1.0 eV from the measured one and its dE/dP 7 meV per GPa, though a soft crystal's error per GPa can be many times that, and those tests say nothing of a magnet's slopes."}, "notes": ["The remaining notes are on the crystal's structure and ground state.", "r²SCAN binds monovalent Cu in oxides too weakly against divalent Cu and the metal, by about 0.1 eV for each Cu atom in our test against measurement. So it makes Cu₂O unstable against CuO and Cu, though the real one is stable.", "r²SCAN can choose the wrong magnetic order, or give one to a crystal that really has none."], "caution": "Some of these results are doubtful; see the notes after them.", "values": {"gap_slope_with_pressure_meV_per_GPa": 5.2, "gap_slope_with_log_volume_eV": -0.95, "least_direct_gap_slope_with_log_volume_eV": -0.96, "log_moment_slope_with_log_volume": 0.17, "hydrostatic_bulk_modulus_GPa": 183}, "structure": {"cell": {"a": 10.551, "b": 5.057, "c": 6.988, "beta": 113.59}, "sites": [["Cu", "4a", 0, 0, 0], ["Pd", "8f", 0.1862, 0.4965, 0.3806], ["O", "4e", 0, 0.3075, 0.25], ["O", "8f", 0.1299, 0.1549, 0.9369], ["O", "8f", 0.1874, 0.3092, 0.6299]], "relaxed_in": "r²SCAN", "starting_structure": "a calculated one from the Open Quantum Materials Database"}, "ground_state": {"method": "r²SCAN", "program": "dft", "energy_above_hull_meV_per_atom": 81, "band_gap_eV": 0.39, "magnetic_order": "antiferromagnetic", "kind_of_order_is_decided_in_this_method": false}, "notes_on_the_results": {"notes": ["With 1% less and more volume (steps of 0.01 in ln V), and the shape and atoms relaxed, in the same magnetic order, the pressure changes by +1.87 and −1.78 GPa, which is a bulk modulus of 183 GPa. Each 1% of volume changes a by 0.26%, b by 0.26% and c by 0.34%, and the angles too.", "The r²SCAN gap changes by +10 meV when squeezed and by −9 meV when stretched, so dE/d ln V is −0.95 eV and dE/dP is 5.2 meV per GPa.", "The gap stays direct, so the least direct gap has nearly the same slope.", "The integral of the spin density's size, which is 0.13 μB per atom, changes by −0.16% when squeezed and by +0.17% when stretched, so d ln m/d ln V is 0.17.", "A slope of under 1 eV in the volume is within the method's error, so even its sign is unsure.", "The remaining notes are on the crystal's structure and ground state.", "The magnetic order is undecided, since the lowest states are too close to rank with confidence.", "The gap depends on the order: in r²SCAN and on the same k-points, another state, with a net moment of 1.0 μB per formula unit, has a gap that is 0.10 eV narrower.", "Without a U, the gap in r²SCAN of a compound with moments on an open d shell can be several times too narrow."]}, "run_times": {"this_property": ["r²SCAN relaxation in a fixed cell, 7 runs (32 atoms, 120 k-points, spin-polarised): from 26 s (3 steps) to 55 s (4 steps) on 16 vCPUs (AMD EPYC), summing to 4.9 min.", "r²SCAN single point with band energies, 3 runs (32 atoms, 120 k-points, bands at 54 k-points, spin-polarised): 31 to 40 s each on 16 vCPUs (AMD EPYC), summing to 1.8 min.", "Together these used 1.8 vCPU-hours."]}}